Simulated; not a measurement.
{"material": "amorphous SiO₂/largely crystalline HfO₂ with an oxide layer of 75% Al and 25% Ca", "family": "dipole layers between amorphous silica and largely crystalline hafnia", "design": {"dopant": "Ca", "codopant": "Al", "share": 75}, "added_cations_1e14_per_cm2": {"Al": 5.44, "Ca": 1.81}, "method": "Learned potentials made this structure. NEP89 quenched the two films, and PET-MAD relaxed them, and then, with every mass set to 25 u, melted the middle of the stack at 5000 K, held it at 3200 K for 4.5 ps, cooled it to 1400 K in 9 ps and then to 100 K, and relaxed it. r²SCAN at 500 eV (PAW, Γ point, dipole correction) then relaxed it for up to 12 steps, towards 0.12 eV/Å. Atoms tagged 0 stayed where the potentials put them, and those tagged 2 moved as one body. The undoped stacks' and crystalline oxides' values were calculated beforehand in the DFT code, with the same PAW files. A threshold shift is the vacuum step of a blank, which is the same stack with a layer of HfO₂, less this stack's.", "check_against_measurements": "This method missed its check: for six elements, differences between mean shifts were 0.32 V off, where 0.25 was allowed and predicting no change gives 0.44. That supports a large change's direction, and not its size. The other quantities are unchecked. Measured with Al alone, in other stacks: +40 mV for each 10¹⁴/cm² (Suarez-Segovia et al., IEEE Electron Device Letters), and +0.12 V for 0.56 nm of its oxide (Zheng et al., IEEE Transactions on Electron Devices, 2022). No measured shift was compared for Ca.", "limits": "There is no silicon channel, gate metal or fixed charge, and the layer was put at the interface by hand. The potentials have no explicit long-range electrostatics. PET-MAD's energies favour large dipoles more than r²SCAN's do, so it probably exaggerates differences between layers. The slab's free faces can set its gap. The melt's height is fixed by an assumed volume for each oxide, which the added thickness mostly repeats.", "note": "This is one small glass. Its step scatters from glass to glass by 0.6 to 1.2 V, depending on the layer, so only the mean of many is a prediction. A state's shares are as the DFT code divides it among the atoms, and another division would give other shares.", "zero_of_the_shifts": "The blank only adds HfO₂ to HfO₂, which should shift nothing, yet its vacuum step lies 0.26 ± 0.05 V from that of the stack with no layer, for an unknown cause. So the zero of these shifts is unsure by about that much, and those from the blank were mostly more negative than the measured ones. This layer's mean shift is negative from the blank and positive from the stack with no layer, so the calculation doesn't show which way it moves a threshold.", "threshold_shift_of_all_cells_V": {"mean": -0.211, "standard_error": 0.076, "cells": 126, "mean_from_the_stack_with_no_layer": 0.06}, "r2SCAN": {"vacuum_step_hafnia_less_silica_eV": -0.883, "slab_gap_eV": 3.803, "highest_filled_state_shares": {"O": 0.93, "Si": 0.01, "Hf": 0.01, "Ca": 0.0, "Al": 0.05}, "lowest_empty_state_shares": {"O": 0.39, "Si": 0.0, "Hf": 0.61, "Ca": 0.0, "Al": 0.0}, "threshold_shift_V": -0.756, "largest_force_left_eV_per_angstrom": 0.108, "dopants": {"Al": {"effective_coordination_number": 4.07, "oxygen_bond_angstrom": 1.784, "share_of_its_oxygens_on_Si": 0.3, "share_of_its_oxygens_on_Hf": 0.65}, "Ca": {"effective_coordination_number": 4.32, "oxygen_bond_angstrom": 2.342, "share_of_its_oxygens_on_Si": 0.67, "share_of_its_oxygens_on_Hf": 0.56}}, "Si_O_Si_bridges": 41, "oxygens_on_one_Si": 14, "O_O_bonds": 0}, "HSE06_on_that_structure": {"vacuum_step_hafnia_less_silica_eV": -0.98, "slab_gap_eV": 4.875}, "structure_from_the_learned_potentials": {"cell_angstrom": [10.5, 10.5, 29.0], "elements": "O O Si O Si O Si O O O O Si O Si O O Si O O O O O O Si O O O O Si O O O Si Si Si O O Si O O Si O Si O O Si Si O O Si O Si Si O Si Si O O O O O O O O O O O Si O O Si Si O O Hf Hf O O O Hf Hf O O O O Hf Hf O Hf O Hf Hf O O O O O O O Hf Hf O O O O O O O O O Hf Hf O O O Hf Hf O O Hf O Hf O O O O Hf O Hf Hf O Hf Hf O O O O O Hf O Hf O O O Ca O O O O Al O O Ca O Al O Al O O Al Al Al O", "tags": "0000110011101101010100000011000010000101101100111010111101000110010010101112212211121221222121112122111121111221121212222122211122211222121212211111111111111111111", "positions_angstrom": [[2.664, 7.051, 7.709], [5.564, 3.476, 8.18], [6.219, 0.589, 7.21], [2.446, 10.055, 9.12], [4.06, 5.252, 11.187], [9.033, 1.153, 10.36], [6.163, 3.412, 6.68], [1.375, 8.033, 5.676], [0.44, 10.081, 10.538], [6.782, 6.598, 10.312], [9.774, 5.381, 14.851], [8.824, 4.387, 7.498], [6.894, 7.525, 12.79], [5.321, 2.748, 14.263], [7.292, 1.156, 8.322], [8.996, 2.956, 15.785], [5.41, 6.345, 6.186], [3.987, 6.622, 10.234], [6.736, 7.254, 5.877], [1.321, 7.795, 10.122], [0.376, 8.959, 7.928], [8.032, 5.595, 8.178], [9.531, 3.603, 8.738], [0.558, 3.048, 8.76], [3.46, 4.846, 8.758], [6.916, 9.828, 6.476], [5.176, 5.667, 12.244], [6.472, 0.424, 10.791], [0.179, 8.973, 6.329], [4.008, 6.889, 5.492], [3.392, 2.081, 8.78], [5.607, 4.732, 5.862], [1.189, 4.198, 11.303], [7.649, 8.38, 6.668], [3.836, 6.4, 8.636], [9.908, 4.815, 6.357], [5.872, 1.86, 6.213], [0.216, 6.842, 10.851], [5.21, 6.528, 7.785], [0.576, 5.352, 10.356], [7.433, 3.362, 12.091], [7.77, 8.082, 8.278], [6.676, 6.221, 11.909], [9.301, 7.092, 10.119], [9.162, 8.438, 6.03], [3.307, 0.58, 8.158], [7.984, 6.817, 9.252], [0.41, 4.051, 12.663], [8.505, 2.542, 12.922], [0.934, 4.253, 6.252], [2.653, 4.778, 11.75], [4.21, 3.451, 9.044], [7.494, 1.379, 9.945], [4.138, 1.714, 13.821], [1.094, 9.205, 9.37], [9.642, 0.032, 11.362], [0.987, 2.714, 5.63], [4.557, 3.712, 10.602], [1.383, 4.032, 7.781], [1.86, 5.415, 5.618], [4.829, 0.07, 7.906], [1.205, 2.934, 10.256], [7.219, 2.896, 10.526], [2.594, 0.757, 6.703], [7.766, 3.491, 6.698], [7.676, 4.964, 12.162], [0.278, 0.039, 5.823], [2.464, 6.873, 6.089], [8.58, 9.344, 11.497], [0.528, 1.597, 8.012], [9.792, 4.37, 16.068], [1.073, 1.298, 6.482], [6.31, 4.577, 17.077], [9.37, 8.648, 17.873], [8.528, 5.163, 19.369], [2.286, 8.829, 23.087], [0.815, 8.832, 21.694], [9.872, 7.005, 19.843], [8.786, 8.84, 21.486], [2.287, 1.827, 23.086], [6.802, 9.466, 12.402], [1.27, 5.485, 18.702], [1.152, 7.183, 16.532], [1.14, 0.08, 23.508], [7.926, 0.686, 16.998], [2.286, 5.325, 23.084], [10.203, 3.578, 21.971], [0.853, 4.129, 16.602], [7.54, 5.33, 23.071], [3.584, 7.078, 23.457], [4.949, 7.079, 21.981], [3.949, 2.016, 19.215], [3.583, 0.078, 23.462], [10.125, 3.669, 19.912], [7.496, 10.366, 13.976], [10.369, 2.026, 18.164], [8.786, 1.829, 21.489], [5.67, 1.807, 17.943], [0.818, 5.328, 21.688], [4.947, 0.079, 21.984], [3.237, 5.362, 19.367], [4.812, 9.918, 12.622], [4.525, 0.136, 19.893], [2.544, 7.538, 19.284], [3.532, 8.833, 21.501], [1.255, 9.642, 17.848], [7.833, 3.126, 19.098], [4.73, 3.777, 19.829], [3.105, 1.329, 17.499], [6.062, 8.83, 21.688], [4.95, 3.578, 21.981], [9.957, 0.127, 17.523], [6.47, 9.217, 18.722], [6.064, 1.827, 21.694], [7.393, 6.71, 19.308], [10.205, 7.079, 21.97], [4.248, 8.638, 19.425], [8.837, 7.082, 23.439], [6.394, 0.077, 23.506], [7.539, 8.83, 23.073], [8.79, 5.331, 21.486], [8.202, 8.498, 19.456], [1.139, 3.579, 23.508], [8.835, 0.082, 23.45], [3.536, 1.826, 21.5], [2.392, 3.356, 19.149], [2.801, 10.142, 16.642], [9.34, 0.198, 19.657], [7.541, 1.828, 23.077], [10.201, 0.082, 21.974], [3.584, 3.575, 23.457], [6.036, 0.002, 17.227], [8.822, 1.243, 14.392], [6.064, 5.33, 21.687], [6.395, 3.583, 23.502], [1.142, 7.076, 23.502], [4.835, 6.827, 19.904], [8.834, 3.581, 23.442], [0.761, 7.569, 18.373], [3.536, 5.325, 21.501], [7.303, 2.904, 17.12], [0.818, 1.83, 21.692], [6.396, 7.081, 23.501], [6.496, 2.24, 15.262], [0.529, 9.06, 14.026], [3.472, 5.414, 17.161], [4.904, 10.323, 15.623], [0.269, 6.96, 12.484], [5.982, 2.976, 12.772], [4.094, 10.463, 14.093], [4.645, 4.092, 14.813], [2.51, 9.916, 14.643], [4.624, 1.479, 11.561], [10.093, 0.404, 12.89], [4.839, 4.828, 16.309], [2.018, 5.697, 14.493], [0.538, 5.522, 13.628], [4.147, 9.02, 17.52], [9.064, 4.877, 17.454], [0.806, 3.658, 18.447], [1.901, 5.632, 16.195], [9.186, 2.037, 19.631], [10.206, 0.174, 15.536]]}, "structure_after_r2SCAN": {"cell_angstrom": [10.5, 10.5, 29.0], "elements": "O O Si O Si O Si O O O O Si O Si O O Si O O O O O O Si O O O O Si O O O Si Si Si O O Si O O Si O Si O O Si Si O O Si O Si Si O Si Si O O O O O O O O O O O Si O O Si Si O O Hf Hf O O O Hf Hf O O O O Hf Hf O Hf O Hf Hf O O O O O O O Hf Hf O O O O O O O O O Hf Hf O O O Hf Hf O O Hf O Hf O O O O Hf O Hf Hf O Hf Hf O O O O O Hf O Hf O O O Ca O O O O Al O O Ca O Al O Al O O Al Al Al O", "tags": "0000110011101101010100000011000010000101101100111010111101000110010010101112212211121221222121112122111121111221121212222122211122211222121212211111111111111111111", "positions_angstrom": [[2.664, 7.051, 7.709], [5.564, 3.476, 8.18], [6.219, 0.589, 7.21], [2.446, 10.055, 9.12], [4.016, 5.25, 11.188], [8.963, 1.173, 10.386], [6.163, 3.412, 6.68], [1.375, 8.033, 5.676], [0.371, 10.104, 10.519], [6.761, 6.589, 10.309], [9.556, 5.341, 14.777], [8.824, 4.387, 7.498], [6.824, 7.533, 12.782], [5.118, 2.734, 14.204], [7.292, 1.156, 8.322], [8.754, 2.946, 15.763], [5.41, 6.345, 6.186], [3.951, 6.628, 10.234], [6.736, 7.254, 5.877], [1.301, 7.83, 10.149], [0.376, 8.959, 7.928], [8.032, 5.595, 8.178], [9.531, 3.603, 8.738], [0.558, 3.048, 8.76], [3.46, 4.846, 8.758], [6.916, 9.828, 6.476], [5.124, 5.677, 12.243], [6.377, 0.453, 10.761], [0.179, 8.973, 6.329], [4.008, 6.889, 5.492], [3.392, 2.081, 8.78], [5.607, 4.732, 5.862], [1.164, 4.209, 11.289], [7.649, 8.38, 6.668], [3.836, 6.4, 8.636], [9.908, 4.815, 6.357], [5.872, 1.86, 6.213], [0.197, 6.846, 10.834], [5.21, 6.528, 7.785], [0.615, 5.377, 10.32], [7.316, 3.356, 12.095], [7.77, 8.082, 8.278], [6.626, 6.221, 11.909], [9.289, 7.08, 10.099], [9.162, 8.438, 6.03], [3.307, 0.58, 8.158], [7.964, 6.813, 9.251], [0.306, 4.05, 12.597], [8.373, 2.518, 12.925], [0.934, 4.253, 6.252], [2.62, 4.767, 11.774], [4.21, 3.451, 9.044], [7.434, 1.398, 9.948], [3.964, 1.682, 13.726], [1.072, 9.228, 9.378], [9.551, 0.012, 11.35], [0.987, 2.714, 5.63], [4.52, 3.715, 10.603], [1.383, 4.032, 7.781], [1.86, 5.415, 5.618], [4.829, 0.07, 7.906], [1.206, 2.939, 10.25], [7.149, 2.913, 10.517], [2.594, 0.757, 6.703], [7.766, 3.491, 6.698], [7.599, 4.952, 12.186], [0.278, 0.039, 5.823], [2.464, 6.873, 6.089], [8.467, 9.337, 11.435], [0.528, 1.597, 8.012], [9.544, 4.365, 16.025], [1.073, 1.298, 6.482], [6.039, 4.558, 17.006], [9.11, 8.663, 17.847], [8.248, 5.176, 19.32], [1.957, 8.831, 23.047], [0.486, 8.834, 21.654], [9.58, 6.997, 19.795], [8.457, 8.842, 21.446], [1.958, 1.829, 23.047], [6.676, 9.464, 12.337], [0.99, 5.485, 18.654], [0.859, 7.163, 16.471], [0.811, 0.082, 23.468], [7.692, 0.664, 16.926], [1.958, 5.327, 23.045], [9.874, 3.58, 21.932], [0.596, 4.116, 16.57], [7.211, 5.333, 23.031], [3.256, 7.08, 23.417], [4.62, 7.082, 21.941], [3.682, 2.017, 19.157], [3.254, 0.08, 23.422], [9.84, 3.677, 19.873], [7.337, 10.347, 13.92], [10.104, 2.027, 18.141], [8.457, 1.832, 21.449], [5.424, 1.777, 17.906], [0.489, 5.33, 21.648], [4.618, 0.081, 21.944], [2.955, 5.364, 19.332], [4.678, 9.893, 12.567], [4.207, 0.142, 19.85], [2.263, 7.546, 19.216], [3.203, 8.835, 21.461], [1.016, 9.634, 17.79], [7.57, 3.123, 19.042], [4.445, 3.781, 19.78], [2.842, 1.344, 17.426], [5.733, 8.833, 21.648], [4.622, 3.581, 21.941], [9.721, 0.121, 17.503], [6.2, 9.236, 18.712], [5.735, 1.83, 21.655], [7.111, 6.713, 19.232], [9.876, 7.082, 21.93], [3.97, 8.647, 19.376], [8.508, 7.085, 23.399], [6.065, 0.08, 23.466], [7.21, 8.833, 23.033], [8.461, 5.334, 21.446], [7.919, 8.492, 19.412], [0.81, 3.582, 23.468], [8.506, 0.084, 23.41], [3.207, 1.828, 21.461], [2.118, 3.355, 19.102], [2.557, 10.157, 16.571], [9.084, 0.202, 19.637], [7.212, 1.83, 23.037], [9.872, 0.084, 21.934], [3.255, 3.577, 23.417], [5.803, -0.018, 17.181], [8.659, 1.209, 14.382], [5.735, 5.333, 21.647], [6.066, 3.585, 23.462], [0.813, 7.079, 23.462], [4.537, 6.827, 19.858], [8.506, 3.583, 23.402], [0.486, 7.56, 18.315], [3.207, 5.328, 21.461], [7.034, 2.893, 17.073], [0.489, 1.833, 21.652], [6.067, 7.084, 23.461], [6.254, 2.21, 15.23], [0.341, 8.992, 14.04], [3.218, 5.404, 17.122], [4.679, 10.32, 15.573], [0.169, 6.938, 12.465], [5.847, 2.976, 12.746], [3.911, 10.43, 14.025], [4.406, 4.063, 14.749], [2.315, 9.89, 14.562], [4.486, 1.456, 11.512], [9.953, 0.356, 12.893], [4.561, 4.801, 16.248], [1.822, 5.663, 14.49], [0.364, 5.491, 13.603], [3.882, 9.033, 17.471], [8.81, 4.912, 17.392], [0.528, 3.66, 18.418], [1.645, 5.617, 16.182], [8.912, 2.038, 19.597], [10.036, 0.156, 15.525]]}, "run_times": ["melt and quench of 2 cells with the learned potential PET-MAD, 64 runs (163 atoms): 1,989 to 5,285 s each on 4 vCPUs (AMD EPYC, Intel Xeon).", "r²SCAN relaxation, 127 runs (163 atoms): 100 to 832 s each on 16 vCPUs (AMD EPYC, Intel Xeon).", "HSE06 single point, 4 runs (163 atoms): 403 to 799 s each on 16 vCPUs (AMD EPYC, Intel Xeon)."]}